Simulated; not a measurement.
{"formula": "ZrMn6Sn6", "space_group": "P6/mmm", "property": "surface energy and work function", "of": {"face": "(0 0 0 1)", "termination": "half a plane of Sn, with Sn at 1.57 Å beneath it as cut"}, "method": {"name": "r²SCAN on a slab", "program": "dft", "known_error": "In our r²SCAN tests on four faces of Fe and Ni, work functions were 0.25 to 1.0 eV too low, and Fe's mean surface energy matched measurement; other magnets' are untested."}, "notes": ["The slab was started in the crystal's magnetic order, and no other was tried at the face.", "The surface stress is rough: in our test on one face of a metal, it went from 0.8 to 1.9 N/m with the mesh and the thickness.", "The moments are sizes, for each element's outermost atoms, however deep those lie. Each is within a sphere whose radius is about 0.4 of its atom's shortest bond, so a change in that bond at the face changes the value by that alone.", "The cut leaves half of one plane on each side, and a face that ends in a whole plane can have very different values.", "The cut breaks 29.9 Sn–Sn (3.13 to 3.57 Å) and 22.4 Mn–Sn (2.83 Å) bonds per nm², for the two new faces together.", "The slab is bare and stoichiometric. A learned potential (PET-OMat) chose its cut and starting positions, from which r²SCAN relaxed it. A reconstruction may have been missed, and no other thickness was tried.", "The values leave out spin–orbit coupling.", "The remaining notes are on the crystal's structure and ground state.", "r²SCAN can give a metal moments that are too large, or that the real one lacks, and can choose the wrong order.", "r²SCAN's large moments on Mn made several metals' volumes over 5% too large in our tests."], "values": {"surface_energy_J_per_m2": 0.89, "work_function_eV": 4.59, "tensile_surface_stress_averaged_over_directions_N_per_m": 1.1, "outer_atoms_move_out_from_slab_middle_A": {"Sn": 0.04}, "moment_within_spheres_of_topmost_atoms_μB": {"Mn": 3.87}, "their_moment_within_spheres_in_the_crystal_μB": {"Mn": 3.63}}, "structure": {"cell": {"a": 5.562, "c": 9.138}, "sites": [["Zr", "1a", 0, 0, 0], ["Mn", "6i", 0.5, 0, 0.2453], ["Sn", "2c", "1/3", "2/3", 0], ["Sn", "2d", "1/3", "2/3", 0.5], ["Sn", "2e", 0, 0, 0.3286]], "relaxed_in": "r²SCAN", "starting_structure": "a calculated one from the Materials Project", "slab": {"atoms": 52, "thickness_A": 18.3, "surface_cell": {"a": 5.56, "b": 9.63, "gamma": 90.0}}}, "ground_state": {"method": "r²SCAN", "program": "dft", "energy_above_hull_meV_per_atom": 7, "magnetic_order": "antiferromagnetic"}, "notes_on_the_results": {"notes": ["Another cut of this face gives 0.82 J/m², as the mean of its two sides."]}, "run_times": {"this_property": ["The learned potential PET-OMat, first guess at the structure, which DFT may not use (26 atoms): 9 s on 4 vCPUs (Intel Xeon).", "The learned potential PET-OMat, screening and relaxations of candidate slabs, 3 runs (at most 96 atoms): from 65 s (1 face) to 2.2 min (5 faces) on 16 vCPUs (AMD EPYC), summing to 4.4 min.", "r²SCAN relaxation in a fixed cell (26 atoms, 49 k-points, spin-polarised, cell with vacuum, 4 steps): 74 s on 4 vCPUs (AMD EPYC 9R45).", "r²SCAN relaxation in a fixed cell, 3 runs (spin-polarised, cell with vacuum): from 8 s (52 atoms, 28 k-points, 5 steps) to 13 s (78 atoms, 14 k-points, 6 steps) on one H100 GPU, summing to 34 s.", "r²SCAN relaxation in a fixed cell (78 atoms, 14 k-points, spin-polarised, cell with vacuum, 5 steps): 5.3 min on 16 vCPUs (AMD EPYC).", "r²SCAN single point (26 atoms, 100 k-points, spin-polarised, cell with vacuum): 3.4 min on 4 vCPUs (Intel Xeon Platinum 8488C).", "r²SCAN single point, 4 runs (spin-polarised): from 5 s (26 atoms, 400 k-points) to 12 s (78 atoms, 30 k-points, cell with vacuum) on one H100 GPU, summing to 37 s.", "r²SCAN single point, 4 runs (spin-polarised): from 2.6 min (26 atoms, 480 k-points) to 5.3 min (52 atoms, 60 k-points, cell with vacuum) on 16 vCPUs, summing to 17 min.", "Together these used 7.4 vCPU-hours and 71 s of an H100.", "These runs were for 5 cuts of its faces together."]}}